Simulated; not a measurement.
{"material": "amorphous Al₀.₇Ga₀.₃O₁.₅ on Ge", "family": "amorphous insulators on silicon, germanium and other cubic channels", "design": {"channel": "Ge", "host": "Al", "guest": "Ga", "share": 0.3, "nitrogen": 0}, "what": "one cell of amorphous Al₀.₇Ga₀.₃O₁.₅", "formula": "Al35Ga15O75", "method": "Quenched from the melt with the learned potential PET-MAD, which also gave the vibrations, and relaxed with its cell in r²SCAN (our DFT code). The gap with vibrations is from one snapshot, so its difference from the gap at rest is noisy. A gap is at Γ. It passes over one filled level for every 20 anions, and up to as many empty ones that are spread over fewer than ten atoms. Our DFT code is version 0.2.0, and VASP is version 6.6.1, in our patched build r10. PET-MAD gives forces in two ways, as the gradient of its energy and by a quicker direct prediction, which needn't agree with it. This cell was quenched with the gradient, and the glasses in the method's own check against measurements with the direct forces. The optical permittivity is from r²SCAN in VASP.", "check_against_measurements": {"summary": "This method failed its check, against internal photoemission from one group on 12 channels and photoemission from seven groups on silicon. Between channels, a change in the insulator's conduction edge over the channel's valence edge was 0.68 eV off (root mean square), where 0.5 was allowed and predicting no change gives 0.70. A change of insulator was 0.69 eV off for electrons, against 0.64, and 0.87 for holes, against 0.92. Without silica, both were about twice as far off as predicting no change. Against internal photoemission, the conduction edges of insulators other than silica lay 0.5 eV too low on silicon, on average, and 0.5 eV too high on germanium. Barriers for holes were 0.7 eV too high on average, and Al₂O₃'s and HfO₂'s on silicon 0.9 to 2.3 eV too high. Nine of the alloy channels weren't compared, SiGe among them. The channel's gap, which the barrier for electrons subtracts, is unchecked, as are the density, the permittivity and the bonds.", "properties": {}}, "caveats": ["By our own rule, a cell is partly crystallised if its cations' strongest Bragg peak is over half a perfect crystal's. Glassy ones have 0.15 to 0.4 of it, and some lie between.", "The hybrid's gaps of these glasses can miss those of real films by about 2 eV either way. Silica's is 9.9 eV against a measured 8.9 (Afanas'ev and Stesmans, 2000)."], "quench_ps": 14.1, "partly_crystallised": false, "density_g_cm3": 3.739, "optical_permittivity_zz": 2.935, "gap_ev": {"r2scan": 3.88, "hse06": 5.022, "dielectric_dependent_pbe0": 6.703, "dielectric_dependent_pbe0_with_vibrations": 6.481}, "cations": {"Al": {"anions_around": 4.686, "median_bond_angstrom": 1.816}, "Ga": {"anions_around": 4.267, "median_bond_angstrom": 1.868}}, "largest_force_left_ev_angstrom": 0.046, "structure_from_learned_potential": {"lattice_angstrom": [[11.251, 0.0, 0.0], [0.0, 11.251, 0.0], [0.0, 0.0, 11.251]], "sites_fractional": [["Al", 0.9025, 0.2665, 0.3311], ["O", 0.6196, 0.1822, 0.523], ["O", 0.159, 0.2079, 0.5986], ["O", 0.011, 0.9683, 0.7887], ["Al", 0.9067, 0.303, 0.8412], ["Al", 0.4947, 0.27, 0.5539], ["O", 0.4072, 0.0866, 0.985], ["Ga", 0.3713, 0.9755, 0.6285], ["Al", 0.1188, 0.2731, 0.0637], ["Al", 0.6782, 0.0466, 0.4933], ["Ga", 0.9496, 0.815, 0.7869], ["O", 0.9649, 0.2567, 0.0151], ["O", 0.7639, 0.2956, 0.9192], ["O", 0.4372, 0.1016, 0.228], ["O", 0.6213, 0.0741, 0.8428], ["Al", 0.4349, 0.7217, 0.7454], ["Al", 0.1095, 0.3956, 0.2974], ["O", 0.0945, 0.7392, 0.7397], ["Al", 0.6361, 0.6184, 0.3587], ["Al", 0.9052, 0.9869, 0.5417], ["O", 0.2421, 0.1278, 0.7836], ["Ga", 0.8202, 0.4873, 0.4533], ["O", 0.6738, 0.5448, 0.5021], ["O", 0.2877, 0.9233, 0.1143], ["O", 0.2481, 0.2826, 0.9637], ["O", 0.5246, 0.7183, 0.4248], ["O", 0.9421, 0.4579, 0.8496], ["Ga", 0.3705, 0.7362, 0.4649], ["O", 0.5962, 0.9886, 0.3751], ["O", 0.8357, 0.3406, 0.6935], ["Ga", 0.4006, 0.4453, 0.3632], ["O", 0.3179, 0.7374, 0.623], ["O", 0.103, 0.5261, 0.3939], ["Al", 0.0774, 0.5718, 0.5447], ["O", 0.6436, 0.7343, 0.2357], ["O", 0.7803, 0.5561, 0.3076], ["O", 0.4141, 0.1357, 0.6207], ["O", 0.7242, 0.8719, 0.8505], ["O", 0.4966, 0.304, 0.9002], ["Al", 0.4354, 0.6118, 0.9617], ["Ga", 0.1701, 0.0298, 0.1554], ["O", 0.8304, 0.8762, 0.1805], ["O", 0.0555, 0.2505, 0.3671], ["Ga", 0.9831, 0.0731, 0.915], ["Al", 0.9576, 0.5984, 0.9275], ["Al", 0.6993, 0.7026, 0.8422], ["Ga", 0.8611, 0.8019, 0.3341], ["Al", 0.8436, 0.4836, 0.183], ["Al", 0.2649, 0.1278, 0.9329], ["Ga", 0.5761, 0.4149, 0.1577], ["O", 0.9026, 0.5805, 0.0766], ["O", 0.4403, 0.3205, 0.1463], ["O", 0.103, 0.722, 0.5024], ["O", 0.4348, 0.707, 0.0875], ["O", 0.1937, 0.6542, 0.1732], ["O", 0.451, 0.2946, 0.4025], ["Al", 0.7367, 0.7934, 0.5836], ["O", 0.3645, 0.3537, 0.6318], ["O", 0.8464, 0.1628, 0.2254], ["Al", 0.5808, 0.8377, 0.3373], ["Al", 0.1875, 0.5421, 0.0668], ["O", 0.4503, 0.8808, 0.2513], ["O", 0.1251, 0.4157, 0.1322], ["O", 0.1154, 0.5794, 0.9321], ["O", 0.184, 0.5333, 0.665], ["Al", 0.1836, 0.6263, 0.801], ["Al", 0.3356, 0.5058, 0.6167], ["O", 0.983, 0.7196, 0.2814], ["Al", 0.3451, 0.2283, 0.2693], ["Al", 0.4213, 0.0099, 0.3575], ["O", 0.0477, 0.0339, 0.5398], ["O", 0.4627, 0.5716, 0.6821], ["O", 0.814, 0.3235, 0.4488], ["O", 0.7229, 0.7059, 0.006], ["Ga", 0.6401, 0.4003, 0.894], ["O", 0.9994, 0.1848, 0.7925], ["Ga", 0.3176, 0.7737, 0.1873], ["O", 0.862, 0.6575, 0.798], ["Al", 0.442, 0.99, 0.1172], ["Al", 0.7966, 0.2196, 0.0677], ["O", 0.5776, 0.9237, 0.0505], ["Ga", 0.1422, 0.1393, 0.4504], ["Ga", 0.61, 0.9409, 0.7525], ["O", 0.8584, 0.9633, 0.3902], ["O", 0.6954, 0.5125, 0.7858], ["Al", 0.7447, 0.2648, 0.5857], ["O", 0.3489, 0.5555, 0.4695], ["Al", 0.1019, 0.0789, 0.695], ["Al", 0.3815, 0.3563, 0.0049], ["O", 0.0461, 0.9947, 0.2424], ["Al", 0.2926, 0.2225, 0.6699], ["O", 0.2852, 0.1067, 0.3796], ["Al", 0.8954, 0.0126, 0.2359], ["O", 0.9454, 0.4, 0.2628], ["O", 0.9239, 0.537, 0.5781], ["O", 0.9669, 0.7684, 0.9535], ["O", 0.6054, 0.3657, 0.626], ["Al", 0.8539, 0.5005, 0.7261], ["O", 0.3292, 0.5022, 0.009], ["O", 0.2662, 0.3689, 0.3077], ["Al", 0.6091, 0.5282, 0.6459], ["O", 0.3248, 0.6667, 0.8485], ["O", 0.3971, 0.9136, 0.4809], ["O", 0.6617, 0.7006, 0.6797], ["O", 0.5599, 0.4958, 0.0078], ["Ga", 0.867, 0.7513, 0.0804], ["O", 0.4578, 0.8842, 0.7386], ["O", 0.8806, 0.8495, 0.6227], ["O", 0.6562, 0.9298, 0.5968], ["Al", 0.5412, 0.1607, 0.9444], ["O", 0.5351, 0.5093, 0.2856], ["O", 0.8118, 0.1085, 0.5647], ["Al", 0.7, 0.9982, 0.9697], ["O", 0.2097, 0.1897, 0.171], ["O", 0.2629, 0.7609, 0.3443], ["O", 0.5392, 0.6952, 0.8713], ["O", 0.2119, 0.95, 0.6529], ["Al", 0.172, 0.804, 0.6183], ["O", 0.1297, 0.0738, 0.9949], ["Ga", 0.5911, 0.7625, 0.084], ["Al", 0.1247, 0.6793, 0.3311], ["O", 0.8476, 0.052, 0.0038], ["O", 0.6517, 0.1427, 0.0536], ["O", 0.7375, 0.7628, 0.4303], ["O", 0.7362, 0.3709, 0.1428]]}, "structure_after_r2scan": {"lattice_angstrom": [[11.208, 0.033, 0.062], [0.033, 11.266, -0.09], [0.062, -0.09, 11.222]], "sites_fractional": [["Al", 0.9039, 0.2677, 0.33], ["O", 0.6268, 0.1822, 0.5075], ["O", 0.1626, 0.2054, 0.5977], ["O", 0.0096, 0.9708, 0.7874], ["Al", 0.9066, 0.3043, 0.8351], ["Al", 0.4995, 0.266, 0.5482], ["O", 0.406, 0.0858, 0.9854], ["Ga", 0.3731, 0.9738, 0.6272], ["Al", 0.1179, 0.2735, 0.0641], ["Al", 0.6862, 0.043, 0.4861], ["Ga", 0.9486, 0.8171, 0.7913], ["O", 0.9648, 0.2538, 0.0179], ["O", 0.7652, 0.2929, 0.9155], ["O", 0.4375, 0.1015, 0.2266], ["O", 0.6194, 0.0726, 0.8422], ["Al", 0.436, 0.7218, 0.746], ["Al", 0.1099, 0.396, 0.2965], ["O", 0.0953, 0.7416, 0.7425], ["Al", 0.6387, 0.6187, 0.3613], ["Al", 0.903, 0.989, 0.5558], ["O", 0.2467, 0.1272, 0.7819], ["Ga", 0.8202, 0.4865, 0.4536], ["O", 0.67, 0.5383, 0.5022], ["O", 0.2836, 0.9235, 0.1143], ["O", 0.247, 0.2811, 0.9633], ["O", 0.5255, 0.7189, 0.4268], ["O", 0.9419, 0.458, 0.85], ["Ga", 0.3692, 0.7337, 0.4655], ["O", 0.5934, 0.986, 0.3739], ["O", 0.838, 0.3426, 0.6912], ["Ga", 0.402, 0.4446, 0.3608], ["O", 0.3179, 0.7382, 0.6245], ["O", 0.1006, 0.5283, 0.3915], ["Al", 0.0769, 0.5733, 0.5442], ["O", 0.6453, 0.7364, 0.2381], ["O", 0.781, 0.5531, 0.3077], ["O", 0.4193, 0.1335, 0.616], ["O", 0.7257, 0.8721, 0.8488], ["O", 0.4959, 0.3027, 0.8992], ["Al", 0.4361, 0.6113, 0.9607], ["Ga", 0.1655, 0.0317, 0.1569], ["O", 0.8311, 0.8803, 0.1867], ["O", 0.0558, 0.2534, 0.3689], ["Ga", 0.983, 0.0776, 0.9147], ["Al", 0.9568, 0.5995, 0.928], ["Al", 0.6999, 0.7033, 0.8426], ["Ga", 0.8587, 0.8052, 0.3382], ["Al", 0.8447, 0.4818, 0.1813], ["Al", 0.2647, 0.1261, 0.9319], ["Ga", 0.5765, 0.4156, 0.155], ["O", 0.9031, 0.5819, 0.0783], ["O", 0.44, 0.3216, 0.1444], ["O", 0.102, 0.7227, 0.5039], ["O", 0.4352, 0.7056, 0.0886], ["O", 0.1904, 0.6559, 0.1708], ["O", 0.4517, 0.2942, 0.3993], ["Al", 0.7395, 0.7901, 0.5857], ["O", 0.366, 0.3522, 0.6293], ["O", 0.8443, 0.1636, 0.2267], ["Al", 0.5713, 0.8374, 0.3361], ["Al", 0.1862, 0.5428, 0.0644], ["O", 0.4455, 0.8805, 0.2491], ["O", 0.1268, 0.417, 0.1312], ["O", 0.1149, 0.58, 0.9306], ["O", 0.1835, 0.5346, 0.6637], ["Al", 0.1844, 0.6286, 0.8009], ["Al", 0.336, 0.5037, 0.6156], ["O", 0.9841, 0.7281, 0.2803], ["Al", 0.3447, 0.2283, 0.2685], ["Al", 0.4199, 0.0122, 0.3574], ["O", 0.0454, 0.0344, 0.5398], ["O", 0.4622, 0.5697, 0.6825], ["O", 0.8168, 0.3231, 0.45], ["O", 0.7246, 0.7091, 0.0066], ["Ga", 0.6411, 0.3978, 0.8911], ["O", 0.0039, 0.1873, 0.7919], ["Ga", 0.3147, 0.7744, 0.1863], ["O", 0.8627, 0.657, 0.7999], ["Al", 0.439, 0.9891, 0.1157], ["Al", 0.7966, 0.2183, 0.0652], ["O", 0.5772, 0.9238, 0.0509], ["Ga", 0.1386, 0.1381, 0.4484], ["Ga", 0.6128, 0.9406, 0.7487], ["O", 0.8443, 0.9701, 0.4018], ["O", 0.6958, 0.512, 0.7856], ["Al", 0.746, 0.2627, 0.5857], ["O", 0.3494, 0.5546, 0.4697], ["Al", 0.1048, 0.0799, 0.694], ["Al", 0.3798, 0.3557, 0.0043], ["O", 0.0443, 0.0034, 0.2543], ["Al", 0.2966, 0.2209, 0.6676], ["O", 0.2839, 0.1072, 0.3779], ["Al", 0.8921, 0.0157, 0.2449], ["O", 0.9465, 0.3983, 0.2599], ["O", 0.9234, 0.5384, 0.5785], ["O", 0.9664, 0.7699, 0.9562], ["O", 0.6064, 0.3592, 0.6297], ["Al", 0.8552, 0.5016, 0.7262], ["O", 0.3291, 0.5021, 0.0059], ["O", 0.2661, 0.3693, 0.308], ["Al", 0.6089, 0.5231, 0.6473], ["O", 0.3252, 0.6682, 0.8497], ["O", 0.3944, 0.9125, 0.4774], ["O", 0.6625, 0.6994, 0.6808], ["O", 0.5611, 0.4959, 0.006], ["Ga", 0.8676, 0.753, 0.0851], ["O", 0.4601, 0.8831, 0.7363], ["O", 0.8813, 0.8487, 0.6274], ["O", 0.6592, 0.9277, 0.592], ["Al", 0.5397, 0.1607, 0.9452], ["O", 0.536, 0.5112, 0.2844], ["O", 0.8088, 0.1088, 0.5838], ["Al", 0.6988, 0.9986, 0.9683], ["O", 0.2078, 0.1908, 0.1708], ["O", 0.263, 0.7567, 0.3447], ["O", 0.5396, 0.6959, 0.8719], ["O", 0.212, 0.9508, 0.6513], ["Al", 0.1713, 0.8047, 0.6199], ["O", 0.1295, 0.0719, 0.9945], ["Ga", 0.591, 0.7632, 0.0859], ["Al", 0.1233, 0.6801, 0.3308], ["O", 0.8455, 0.0532, 0.0006], ["O", 0.6502, 0.1444, 0.0527], ["O", 0.746, 0.7488, 0.4359], ["O", 0.7372, 0.3705, 0.139]]}, "run_times": ["r²SCAN and HSE06 on the channel's crystal in our DFT code (8 atoms): 44 s on 16 vCPUs (Intel Xeon).", "melt and quench of the insulator on the channel with PET-MAD, 10 runs (254 atoms): 967 to 1,960 s each on 16 vCPUs (AMD EPYC, Intel Xeon).", "r²SCAN relaxation of the stack in our DFT code, 10 runs (254 atoms): 199 to 619 s each on 16 vCPUs (AMD EPYC, Intel Xeon).", "melt, quench and vibrations of the glass with PET-MAD, on its energy's gradient, 6 runs (125 atoms): 5,572 to 5,765 s each on 4 vCPUs (AMD EPYC).", "r²SCAN relaxation of the glass in our DFT code, 6 runs (125 atoms): 160 to 303 s each on 16 vCPUs (AMD EPYC, Intel Xeon).", "levels of the glass in our DFT code, once with HSE06 and twice with dielectric-dependent PBE0, 6 runs (125 atoms): 225 to 389 s each on 16 vCPUs (AMD EPYC, Intel Xeon)."]}